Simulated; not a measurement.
{"formula": "LiCl·H2O", "space_group": "Cmcm", "property": "point defect", "of": {"defect": "interstitial Cl"}, "method": {"name": "HSE06 supercell at one k-point, with the atoms held where r²SCAN left them after a search in PBEsol, and corrected for its size", "program": "VASP 6.6.1, with our DFT code for the band gap and the permittivities, and pydefect 0.10.1 for the correction"}, "notes": ["Charges from +1 to −1 were calculated, in a supercell of 80 atoms whose images lie 10.7 Å apart. There, at one mean-value k-point, away from Γ, VASP relaxed twelve defect structures with PBEsol, and then, with r²SCAN, the best at each charge that the defect held. A relaxation stops, often at its first step in the second functional, once it is predicted to gain under 4 meV more in the first or 8 meV in the second, and that gain is counted. One that runs out of steps may have up to 50 meV left. The size correction (after Kumagai and Oba) uses a static permittivity of 8.6 to 9.5 by axis.", "Each charge's spin was chosen at a k-point that splits degenerate levels, and in PBEsol unless another came close there, so a higher one may be the true one. Only its likeliest places were calculated, so a lower one may have been missed. Only the nearest neighbours are listed, so longer bonds may be left out.", "The remaining notes are on the crystal's structure and ground state.", "The gap in r²SCAN is typically 20 to 30% too narrow, by our tests."], "caution": "Some of these results are doubtful; see the notes after them.", "structure": {"cell": {"a": 7.592, "b": 7.681, "c": 7.591}, "sites": [["Li", "4a", 0, 0, 0], ["Li", "4c", 0, 0.3197, 0.25], ["O", "8f", 0, 0.2652, 0.507], ["H", "16h", 0.1004, 0.3147, 0.5705], ["Cl", "8g", 0.2389, 0.0248, 0.25]], "relaxed_in": "r²SCAN", "starting_structure": "a measured one from the Crystallography Open Database"}, "values": {"host_band_gap_eV": 6.94, "stable_charges": [1, 0, -1], "transition_levels": [{"charges": "+1/0", "above_valence_band_eV": 2.22, "below_conduction_band_eV": 4.72}, {"charges": "0/-1", "above_valence_band_eV": 2.89, "below_conduction_band_eV": 4.05}]}, "ground_state": {"method": "r²SCAN", "program": "our DFT code", "energy_above_hull_meV_per_atom": 0, "magnetic_order": "none"}, "notes_on_the_results": {"notes": ["VASP then ran HSE06 on three of the defect's structures and on the perfect cell, with the atoms held. Those are the states that were stable in r²SCAN or might become so, and the hybrid hasn't tested any other charge. The valence-band top is the perfect cell's highest level, moved by r²SCAN's step from its k-point to the true top, and the gap of 6.9 eV is HSE06's by our DFT code.", "As the Fermi level rises through the gap, the defect's charge goes from +1 to 0, then −1. (+1/0) lies 2.22 eV above the valence-band top and 4.72 eV below the conduction-band bottom. (0/−1) lies 2.89 eV above the valence-band top and 4.05 eV below the conduction-band bottom.", "Counting from the valence-band top, the study from r²SCAN's energies, in the same gap, has (+1/0) at 2.15 eV; (0/−1) at 3.03 eV.", "At a charge of −1, it has 3 Li at 2.30 to 2.35 Å, 4 H at 2.47 to 2.61 Å and 2 O at 2.78 Å, and one Li atom has moved 1.0 Å towards it. At a charge of 0, with one unpaired electron and 82% of the atoms' spin on two Cl, it has 2 H at 1.97 Å and 1 Li at 2.38 Å, and 2 Cl atoms have moved 0.6 to 0.8 Å away from it. At a charge of +1, it has 2 H at 2.05 Å, 2 Cl at 2.18 to 2.43 Å and 1 Li at 2.50 Å, and one Cl atom has moved 0.7 Å away from it.", "At a charge of +1, HSE06 leaves a force of 0.9 eV/Å, net of any in the perfect cell, on an atom, so that state might gain up to some tenths of an eV by relaxing.", "HSE06 often makes so wide a gap too narrow, by a few tenths of an eV or, in the widest, by over 2 eV, so levels may lie further from one edge or both than is given, and one just inside the true gap may be missed."], "on_the_method": {"known_error": "This sort of defect wasn't checked systematically, but donors' levels deeper than 0.1 eV were 0.3 eV from measured ones on average, and anion vacancies' 0.5 eV."}}, "run_times": {"this_property": ["Our DFT code, r²SCAN single point (20 atoms, 36 k-points): 7 s on 4 vCPUs (AMD EPYC).", "Our DFT code, HSE06 single point with band energies (20 atoms, 32 k-points, bands at 1 k-point): 22 s on 16 vCPUs (AMD EPYC).", "Our DFT code, r²SCAN single point with band energies (20 atoms, 108 k-points, bands at 4 k-points): 10 s on 4 vCPUs (AMD EPYC).", "Our DFT code, r²SCAN DFPT Γ-point phonons, permittivity and Born charges with their ground state (20 atoms, 36 k-points, further k-points of its own for the field's response): 22 s on 16 vCPUs (AMD EPYC).", "pydefect, finite-size charge corrections, 14 runs: 2 s each on 4 vCPUs, summing to 28 s.", "Its runs, timed or not, include those on the perfect crystal, and the semilocal search for the defect's structures."]}}